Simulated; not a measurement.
{"property": "binding energies and charge levels of a defect pair", "host": "bulk 2H-MoS₂", "formula": "MoS2", "space_group": "P6_3/mmc", "defect": "Se on a site of S next to a vacancy of S", "symbol": "Se_S–v_S", "method": "The defects' values and the gaps are calculated by DFT, and not measured. The main ones are the hybrid HSE06's, with r²SCAN's beside them where those were obtained. The program is the DFT code (and for some runs version 0.2.0), a plane-wave PAW code, at 420 eV, with one mean-value k-point in each supercell. In every functional the cell is held at the measured lattice, and the host's sites and the distances between them are r²SCAN's. At each charge r²SCAN relaxed many starts in the small cell (sites, bonds made or broken, spins and random moves), and the best of those in the main cell. HSE06 then relaxed the best few at the charges that might be stable, with further starts where a carrier might settle on one atom. Charged cells have Kumagai and Oba's correction (Phys. Rev. B 89, 195205), by our own code, with the static permittivity. Band edges are the perfect crystal's in the same functional, a hybrid's from a coarse mesh plus r²SCAN's change to a fine one, and they aren't shifted to the measured gap. As a check of the size, r²SCAN's lowest structures were relaxed again in the large cell. There is no spin–orbit coupling, dispersion term or vibrational energy. Each run's spin is collinear and fixed. Open shells with no net spin were tried only on dangling bonds in a covalent crystal, or where some moments had turned over by themselves. Holes on separate anions were mostly tried only with parallel spins, so their net spin is undecided.", "known_error": "Against 60 measured levels of pairs, most of them in Si and none a deep one in an oxide, this method's HSE06 missed by 0.09 eV on average and by at most 0.42, so close levels or spins may be in the wrong order, and 14 of the 60 came out metastable or at or beyond a band's edge. Against 18 measured binding energies HSE06 missed by 0.21 eV on average and by at most 0.74, nearly always binding too strongly. Other functionals' values weren't checked against measurements. Levels in wide-gap oxides and nitrides are probably less sure, since they move with the share of exact exchange. The large cell moved about 95% of r²SCAN's levels and bindings by 0.09 eV or less, though it tends to move a layered host's further. Searching 61 defects again, with three times the random moves, found a lower state in HSE06 for 5 of them, by 0.2 to 0.5 eV, and at 7 of 183 stable charges.", "definitions": "The two parts are nearest neighbours of their kinds of site, and an interstitial lies beside its partner or on an atom beside it. A binding energy is the separate parts' energy less the pair's, so it's positive where they attract. At a fixed charge the parts share it in the cheapest way that their counted states allow, which may leave a hole (h⁺) or an electron (e⁻) to the crystal. At a given Fermi level each has its own stable charge, and electrons come and go at that level. A neutral defect is the lowest of its neutral state and its charged ones with their carriers given to the crystal, at the band's edge or self-trapped. Each charge has the lowest sites, shape and spin that were found for it, so a level may join states on unlike sites. Levels are thermodynamic. Stable charges, structures and unlabelled values are HSE06's. A level at or just beyond an edge is of a localised state, and may lie inside the real gap, above all where HSE06's is too narrow. Another functional's values are for the same charges, from its own valence band, and may lie outside its own gap. They're left out where no such state was obtained in it, or its lowest isn't counted. A state isn't counted if a carrier has over 30% of its weight spread on the far half of the atoms, so shallow, hydrogen-like levels are missing, and such a donor or acceptor shows as charged across the gap. Nor is one in which the host breaks down at an extreme charge, by joining its anions with more holes than the parts bring or by further atoms leaving their sites, though most that have a milder charge's shape do count, as do most pairs with v_O at +2. Such states weren't searched in full. A state's energy is its cell's less the perfect cell's, with its electrons exchanged at the valence band's top and no reservoir for its atoms. Its nearest atoms are in Å from its middle. An atom's moment is the spin in its share of the cell, which can be a neighbour's dangling bond's. A small v is a vacancy.", "notes_with_values_in_HSE06_unless_they_name_another_method": ["Some of these results are doubtful; see the notes after them."], "band_gap_eV": {"HSE06": 1.44, "r2SCAN": 1.0}, "binding_energies": {"at_fixed_charge": [{"reaction": "Se_S(0) + v_S(0) → Se_S–v_S(0)", "binding_eV": {"HSE06": 0.02, "r2SCAN": 0.02, "r2SCAN_in_the_large_cell": 0.02}}, {"reaction": "Se_S(0) + v_S(-1) → Se_S–v_S(-1)", "binding_eV": {"HSE06": 0.02, "r2SCAN": 0.02, "r2SCAN_in_the_large_cell": 0.02}}], "by_fermi_level_in_HSE06": [{"fermi_level": "the valence band's top", "reaction": "Se_S(0) + v_S(0) → Se_S–v_S(0)", "binding_eV": {"HSE06": 0.02}}, {"fermi_level": "mid-gap", "reaction": "Se_S(0) + v_S(0) → Se_S–v_S(0)", "binding_eV": {"HSE06": 0.02}}, {"fermi_level": "the conduction band's bottom", "reaction": "Se_S(0) + v_S(-2) → Se_S–v_S(-1) + e⁻", "binding_eV": {"HSE06": 0.0}}], "between_neutral_defects_in_HSE06": {"binding_eV": {"HSE06": 0.02}, "with_their_carriers_in_the_crystal": []}, "further_apart_in_r2SCAN": {"charge": 0, "about": "Some pairings beyond nearest neighbours, on the nearest pair's kinds of site, each relaxed once at its spin, with no search. A negative energy means that it's bound more strongly.", "pairings": [{"sites_apart_Å": 4.44, "energy_above_the_nearest_pair_eV": {"r2SCAN": 0.0}}, {"sites_apart_Å": 4.77, "energy_above_the_nearest_pair_eV": {"r2SCAN": 0.01}}, {"sites_apart_Å": 4.77, "energy_above_the_nearest_pair_eV": {"r2SCAN": 0.02}}]}}, "stable_charges_in_HSE06": [0, -1], "charge_transition_levels": [{"transition": "(0/-1)", "above_valence_band_eV": {"HSE06": 0.78, "r2SCAN": 0.63, "r2SCAN_in_the_large_cell": 0.6}, "below_conduction_band_in_HSE06_eV": 0.66}], "levels_at_or_just_beyond_an_edge_in_HSE06": [{"transition": "(-1/-2)", "above_valence_band_eV": {"HSE06": 1.47, "r2SCAN": 1.24, "r2SCAN_in_the_large_cell": 1.13}, "below_conduction_band_in_HSE06_eV": -0.03}], "parts_alone": {"Se_S": {"stable_charges_in_HSE06": [0], "charge_transition_levels": []}, "v_S": {"stable_charges_in_HSE06": [0, -1, -2], "charge_transition_levels": [{"transition": "(0/-1)", "above_valence_band_eV": {"HSE06": 0.78, "r2SCAN": 0.63, "r2SCAN_in_the_large_cell": 0.61}, "below_conduction_band_in_HSE06_eV": 0.66}, {"transition": "(-1/-2)", "above_valence_band_eV": {"HSE06": 1.41, "r2SCAN": 1.2, "r2SCAN_in_the_large_cell": 1.13}, "below_conduction_band_in_HSE06_eV": 0.02}]}}, "states": [{"method": "HSE06", "charge": 0, "stable_for_fermi_levels_eV": [0.0, 0.78], "net_spin_μB": 0, "structure": "One Se lies on a 3-fold site of S, with 3 Mo at 2.49 to 2.54 Å and 4 S at 3.11 to 3.21 Å. A 3-fold site of S is empty, 3.08 Å from the Se.", "energy_eV": {"HSE06": -3662.172}, "of_which_Kumagai_Oba_correction_eV": 0, "nearest_atoms": ["Se 0.77 1.33 0.06", "Mo -0.79 0.43 -1.66", "Mo -2.31 -2.22 -1.66", "Mo 0.77 -2.22 -1.66", "Mo 2.39 0.47 -1.63", "Mo 0.80 3.25 -1.60", "S -2.31 -4.01 -0.10", "S 0.77 -4.01 -0.09", "S -3.87 -1.33 -0.10", "S -2.34 1.34 -0.10", "S 2.34 -1.35 -0.10", "S -0.77 -1.34 -3.20", "S 0.78 1.40 -3.14", "S 3.98 1.39 -0.09", "S -0.78 4.16 -0.07", "S 2.40 4.16 -0.07"], "next_state_found": {"method": "HSE06", "higher_by_eV": {"HSE06": 0.12}, "net_spin_μB": 0, "structure": "One Se lies on a 3-fold site of S, with 3 Mo at 2.47 Å and 6 S at 3.17 to 3.18 Å. A 3-fold site of S is empty, 3.29 Å from the Se."}}, {"method": "HSE06", "charge": -1, "stable_for_fermi_levels_eV": [0.78, 1.44], "net_spin_μB": 1, "structure": "One Se lies on a 3-fold site of S, with 3 Mo at 2.51 Å and 7 S at 3.18 to 3.20 Å. A 3-fold site of S is empty, 3.43 Å from the Se. Its largest moments, in μB, are 0.68 on Mo, 0.67 on Mo and -0.36 on Mo. With opposed moments it may be a broken-symmetry stand-in, in which case the true spin state and the gaps to other spins may differ.", "energy_eV": {"HSE06": -3661.395}, "of_which_Kumagai_Oba_correction_eV": 0.184, "nearest_atoms": ["Se 0.00 0.91 1.45", "Mo -1.53 -1.78 -3.04", "Mo 1.57 -1.85 -3.08", "Mo -0.04 0.92 -3.09", "Mo 0.00 -0.93 3.15", "Mo 1.60 1.84 3.14", "Mo -1.60 1.84 3.14", "S -1.53 -3.58 -1.48", "S -3.09 -0.89 -1.48", "S 3.10 -0.92 -1.50", "S 1.54 1.78 -1.51", "S 1.55 -3.60 -1.48", "S -1.57 1.79 -1.49", "S 0.02 -0.90 -4.59", "S -1.59 -1.84 1.62", "S 1.59 -1.84 1.62", "S -3.18 0.92 1.61", "S 3.18 0.92 1.61", "S -1.59 3.68 1.61", "S 1.59 3.68 1.61", "S 0.00 0.92 4.65"], "next_state_found": {"method": "HSE06", "higher_by_eV": {"HSE06": 0.43}, "net_spin_μB": 3, "structure": "One Se lies on a 3-fold site of S, with 3 Mo at 2.50 to 2.53 Å and 5 S at 3.14 to 3.22 Å. A 3-fold site of S is empty, 3.11 Å from the Se. Its largest moments, in μB, are 0.98 on Mo, 0.97 on Mo, 0.96 on Mo and -0.11 on Mo."}}, {"method": "HSE06", "charge": -2, "stable_for_fermi_levels_eV": null, "net_spin_μB": 2, "structure": "One Se lies on a 3-fold site of S, with 3 Mo at 2.50 to 2.54 Å and 4 S at 3.11 to 3.22 Å. A 3-fold site of S is empty, 3.08 Å from the Se. Its largest moments, in μB, are 0.71 on Mo, 0.70 on Mo, 0.70 on Mo and -0.12 on Mo.", "energy_eV": {"HSE06": -3659.928}, "of_which_Kumagai_Oba_correction_eV": 0.689}], "search": {"charges_tried": [-4, -3, -2, -1, 0, 1, 2], "r2SCAN_relaxations_in_the_small_cell": 286, "r2SCAN_relaxations_in_the_main_cell": 21, "HSE06_relaxations": 11}, "host_crystal": {"lattice": "measured (Physical Review B 65, 0921051, 2002), with the atoms relaxed in r²SCAN", "primitive_cell_Å": ["3.1690 0.0000 0.0000", "-1.5845 2.7444 0.0000", "0.0000 0.0000 12.3240"], "atoms_Å": ["Mo 0.0000 1.8296 3.0810", "Mo 1.5845 0.9148 9.2430", "S 0.0000 1.8296 7.6898", "S 1.5845 0.9148 4.6342", "S 1.5845 0.9148 1.5278", "S 0.0000 1.8296 10.7962"], "static_permittivity_in_r2SCAN_xx_yy_zz": [14.9, 14.9, 6.0], "supercells": {"small": {"atoms": 72, "nearest_image_Å": 11}, "main": {"atoms": 120, "nearest_image_Å": 12.7, "matrix": [[4, 0, 0], [0, -1, -1], [3, 5, 0]], "k_point": [0.23, 0.27, 0.25]}, "large": {"atoms": 240, "nearest_image_Å": 17.6}}}, "notes_on_the_results": {"notes_with_values_in_HSE06_unless_they_name_another_method": ["Se_S–v_S(-1) has its parts in two layers, facing each other across the gap between them."]}, "run_times": ["search of many r²SCAN relaxations, four at a time, in the small cell, 11 runs (71 to 72 atoms): 710 to 3,777 s each on 16 vCPUs (AMD EPYC).", "r²SCAN relaxation, in the main cell, 28 runs: 58 to 207 s each on 8 vCPUs (AMD EPYC, Intel Xeon).", "HSE06 band edges, in the primitive cell (6 atoms): 14 s on 32 vCPUs (AMD EPYC).", "r²SCAN band edges, in the primitive cell, 2 runs (6 atoms): 10 s each on 32 vCPUs (AMD EPYC).", "HSE06 relaxation, in the main cell, 12 runs: 6 to 12 s each on one H100.", "r²SCAN relaxation, in the large cell: 50 s on 32 vCPUs (AMD EPYC).", "r²SCAN relaxation, in the large cell, 3 runs: 6 to 9 s each on one H100."]}